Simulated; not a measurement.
{"series": "surface segregation, as the dopant changes (its sublattice: anion sites; crystal: AlAs; face: (110); cover: none)", "what_changes": "the dopant", "about": "These values are gathered from the members' own records, and the series may have further members that aren't given here. A pair of members is compared in the methods that have both. The methods disagree on it if two put it in opposite orders, each by more than any stated margin, and it's otherwise too close to tell if one is within that margin. Signs are counted likewise. A percentage is null where the mean size is within the margin. Agreement between methods doesn't show that they're right.", "quantities": [{"quantity": "the segregation energy from a deep layer to the lowest site in the outermost layer of the atoms that it replaces, with any cover left in place, in eV", "methods_and_checks": ["Plane-wave PAW DFT on slabs in the DFT code, with no zero-point terms. The structures were relaxed with r²SCAN+rVV10, and any other method is a single point on those. This sort of step missed our check against measurements. Against 6 measured segregation enthalpies on Si(001) and Ge(001), r²SCAN+rVV10 was off by 0.29 eV on average (53% of their mean size), and too low in 4. On the same structures the error was 0.30 eV (53%) in HSE06-D3(BJ), 0.26 eV (47%) in rev-vdW-DF2, 0.28 eV (51%) in RPBE. Of 9 differences over 0.3 eV between those cases, r²SCAN+rVV10 had the right sign in 8, and was off by 0.39 eV (72%) on average. The references are all one laboratory's, from growth that may not have reached equilibrium, and no compound was checked. RPBE has no dispersion term, so can put a state that dispersion binds, as it does a large adsorbed molecule, far too high. The methods' agreement is therefore also counted without it. "], "members": [{"member": "Bi", "r²SCAN+rVV10": -0.87, "HSE06-D3(BJ)": -0.78, "rev-vdW-DF2": -0.88, "RPBE": -0.92, "ωB97M-V": -0.78}, {"member": "C", "note": "Its own record lists a doubt. The program warned of one of its states in HSE06-D3(BJ).", "r²SCAN+rVV10": -0.05, "HSE06-D3(BJ)": -0.31, "rev-vdW-DF2": 0.32, "RPBE": 0.28}, {"member": "N", "r²SCAN+rVV10": -0.51, "HSE06-D3(BJ)": -0.56, "rev-vdW-DF2": -0.35, "RPBE": -0.36, "ωB97M-V": -0.47}, {"member": "O", "note": "Its own record lists a doubt.", "r²SCAN+rVV10": -1.12, "HSE06-D3(BJ)": -1.12, "rev-vdW-DF2": -1.07, "RPBE": -1.08}, {"member": "P", "r²SCAN+rVV10": 0.17, "HSE06-D3(BJ)": 0.15, "rev-vdW-DF2": 0.22, "RPBE": 0.22, "ωB97M-V": 0.15}, {"member": "S", "note": "Its own record lists a doubt. On a finer k-mesh, r²SCAN+rVV10 gives -0.78 eV. The program warned of one of its states in HSE06-D3(BJ).", "r²SCAN+rVV10": -0.83, "HSE06-D3(BJ)": -0.91, "rev-vdW-DF2": -0.65, "RPBE": -0.67}, {"member": "Sb", "r²SCAN+rVV10": -0.45, "HSE06-D3(BJ)": -0.38, "rev-vdW-DF2": -0.45, "RPBE": -0.46, "ωB97M-V": -0.4}, {"member": "Se", "note": "Its own record lists a doubt. On a finer k-mesh, r²SCAN+rVV10 gives -0.76 eV. The program warned of one of its states in HSE06-D3(BJ).", "r²SCAN+rVV10": -0.82, "HSE06-D3(BJ)": -0.86, "rev-vdW-DF2": -0.67, "RPBE": -0.69}, {"member": "Si", "note": "Its own record lists a doubt.", "r²SCAN+rVV10": -0.51, "HSE06-D3(BJ)": -0.77, "rev-vdW-DF2": -0.22, "RPBE": -0.18}, {"member": "Te", "note": "The program warned of one of its states in HSE06-D3(BJ).", "r²SCAN+rVV10": -1.01, "HSE06-D3(BJ)": -0.98, "rev-vdW-DF2": -0.92, "RPBE": -0.95}], "agreement": {"margin": 0.03, "all methods but RPBE": {"on_each_member's_sign": {"agree": 9, "disagree": 1}, "on_each_pair's_order": {"agree": 37, "disagree": 6, "too_close_to_tell": 2}}, "all methods": {"on_each_member's_sign": {"agree": 9, "disagree": 1}, "on_each_pair's_order": {"agree": 36, "disagree": 6, "too_close_to_tell": 3}}, "HSE06-D3(BJ) against r²SCAN+rVV10": {"on_each_member's_sign": {"agree": 10, "disagree": 0}, "on_each_pair's_order": {"agree": 40, "disagree": 2, "too_close_to_tell": 3}, "mean_difference": -0.052, "mean_absolute_difference_as_percent_of_the_mean_size": 14.2, "mean_absolute_difference_in_changes_between_members_as_percent_of_their_mean_size": 28.5}, "rev-vdW-DF2 against r²SCAN+rVV10": {"on_each_member's_sign": {"agree": 9, "disagree": 1}, "on_each_pair's_order": {"agree": 40, "disagree": 3, "too_close_to_tell": 2}, "mean_difference": 0.133, "mean_absolute_difference_as_percent_of_the_mean_size": 21.3, "mean_absolute_difference_in_changes_between_members_as_percent_of_their_mean_size": 29.9}, "ωB97M-V against r²SCAN+rVV10": {"on_each_member's_sign": {"agree": 4, "disagree": 0}, "on_each_pair's_order": {"agree": 6, "disagree": 0}, "mean_difference": 0.04, "mean_absolute_difference_as_percent_of_the_mean_size": 10.0, "mean_absolute_difference_in_changes_between_members_as_percent_of_their_mean_size": 10.7}, "RPBE against r²SCAN+rVV10": {"on_each_member's_sign": {"agree": 9, "disagree": 1}, "on_each_pair's_order": {"agree": 39, "disagree": 3, "too_close_to_tell": 3}, "mean_difference": 0.119, "mean_absolute_difference_as_percent_of_the_mean_size": 20.7, "mean_absolute_difference_in_changes_between_members_as_percent_of_their_mean_size": 31.2}}}, {"quantity": "the segregation energy from a deep layer to the lowest site in the second outermost layer of the atoms that it replaces, with any cover left in place, in eV", "methods_and_checks": ["Plane-wave PAW DFT on slabs in the DFT code, with no zero-point terms. The structures were relaxed with r²SCAN+rVV10, and any other method is a single point on those. This sort of step missed our check against measurements. Against 6 measured segregation enthalpies on Si(001) and Ge(001), r²SCAN+rVV10 was off by 0.29 eV on average (53% of their mean size), and too low in 4. On the same structures the error was 0.30 eV (53%) in HSE06-D3(BJ), 0.26 eV (47%) in rev-vdW-DF2, 0.28 eV (51%) in RPBE. Of 9 differences over 0.3 eV between those cases, r²SCAN+rVV10 had the right sign in 8, and was off by 0.39 eV (72%) on average. The references are all one laboratory's, from growth that may not have reached equilibrium, and no compound was checked. RPBE has no dispersion term, so can put a state that dispersion binds, as it does a large adsorbed molecule, far too high. The methods' agreement is therefore also counted without it. "], "members": [{"member": "Bi", "r²SCAN+rVV10": -0.13, "HSE06-D3(BJ)": -0.09, "rev-vdW-DF2": -0.14, "RPBE": -0.14, "ωB97M-V": -0.09}, {"member": "C", "note": "Its own record lists a doubt. The program warned of one of its states in HSE06-D3(BJ).", "r²SCAN+rVV10": -0.31, "HSE06-D3(BJ)": -0.54, "rev-vdW-DF2": -0.12, "RPBE": -0.11}, {"member": "N", "r²SCAN+rVV10": -0.37, "HSE06-D3(BJ)": -0.4, "rev-vdW-DF2": -0.34, "RPBE": -0.37, "ωB97M-V": -0.37}, {"member": "O", "note": "Its own record lists a doubt.", "r²SCAN+rVV10": -0.67, "HSE06-D3(BJ)": -0.69, "rev-vdW-DF2": -0.6, "RPBE": -0.78}, {"member": "P", "r²SCAN+rVV10": 0.0, "HSE06-D3(BJ)": -0.01, "rev-vdW-DF2": 0.0, "RPBE": 0.0, "ωB97M-V": -0.01}, {"member": "S", "note": "Its own record lists a doubt. On a finer k-mesh, r²SCAN+rVV10 gives -0.16 eV. The program warned of one of its states in HSE06-D3(BJ).", "r²SCAN+rVV10": -0.2, "HSE06-D3(BJ)": -0.13, "rev-vdW-DF2": -0.12, "RPBE": -0.08}, {"member": "Sb", "r²SCAN+rVV10": -0.07, "HSE06-D3(BJ)": -0.05, "rev-vdW-DF2": -0.07, "RPBE": -0.07, "ωB97M-V": -0.05}, {"member": "Se", "note": "Its own record lists a doubt. On a finer k-mesh, r²SCAN+rVV10 gives -0.09 eV. The program warned of one of its states in HSE06-D3(BJ).", "r²SCAN+rVV10": -0.14, "HSE06-D3(BJ)": -0.05, "rev-vdW-DF2": -0.07, "RPBE": -0.03}, {"member": "Si", "note": "Its own record lists a doubt.", "r²SCAN+rVV10": -0.24, "HSE06-D3(BJ)": -0.35, "rev-vdW-DF2": -0.12, "RPBE": -0.11}, {"member": "Te", "note": "The program warned of one of its states in HSE06-D3(BJ).", "r²SCAN+rVV10": -0.37, "HSE06-D3(BJ)": -0.35, "rev-vdW-DF2": -0.34, "RPBE": -0.38}], "agreement": {"margin": 0.03, "all methods but RPBE": {"on_each_member's_sign": {"agree": 9, "disagree": 0, "too_close_to_tell": 1}, "on_each_pair's_order": {"agree": 33, "disagree": 2, "too_close_to_tell": 10}}, "all methods": {"on_each_member's_sign": {"agree": 8, "disagree": 0, "too_close_to_tell": 2}, "on_each_pair's_order": {"agree": 31, "disagree": 4, "too_close_to_tell": 10}}, "HSE06-D3(BJ) against r²SCAN+rVV10": {"on_each_member's_sign": {"agree": 9, "disagree": 0, "too_close_to_tell": 1}, "on_each_pair's_order": {"agree": 39, "disagree": 2, "too_close_to_tell": 4}, "mean_difference": -0.016, "mean_absolute_difference_as_percent_of_the_mean_size": 25.6, "mean_absolute_difference_in_changes_between_members_as_percent_of_their_mean_size": 47.0}, "rev-vdW-DF2 against r²SCAN+rVV10": {"on_each_member's_sign": {"agree": 9, "disagree": 0, "too_close_to_tell": 1}, "on_each_pair's_order": {"agree": 36, "disagree": 0, "too_close_to_tell": 9}, "mean_difference": 0.058, "mean_absolute_difference_as_percent_of_the_mean_size": 24.0, "mean_absolute_difference_in_changes_between_members_as_percent_of_their_mean_size": 32.4}, "ωB97M-V against r²SCAN+rVV10": {"on_each_member's_sign": {"agree": 3, "disagree": 0, "too_close_to_tell": 1}, "on_each_pair's_order": {"agree": 6, "disagree": 0}, "mean_difference": 0.0125, "mean_absolute_difference_as_percent_of_the_mean_size": 12.3, "mean_absolute_difference_in_changes_between_members_as_percent_of_their_mean_size": 14.5}, "RPBE against r²SCAN+rVV10": {"on_each_member's_sign": {"agree": 8, "disagree": 0, "too_close_to_tell": 2}, "on_each_pair's_order": {"agree": 34, "disagree": 2, "too_close_to_tell": 9}, "mean_difference": 0.043, "mean_absolute_difference_as_percent_of_the_mean_size": 27.6, "mean_absolute_difference_in_changes_between_members_as_percent_of_their_mean_size": 48.1}}}]}